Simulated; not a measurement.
{"material": "amorphous Si₆₂Ca₃₈ oxide", "nominal_atomic_percent": {"Ca": 14.5, "O": 61.83, "Si": 23.66}, "how_its_cells_were_made": "The learned potential PET-MAD-S 1.6 cooled 6 melts of about 101 atoms (starting temperature 3200 to 4200 K) at 71 to 92 K/ps, with its pressure corrected to DFT's, to 45% of their starting temperature, and then to 300 K in a few ps. VASP, in r²SCAN+rVV10 without spin, then relaxed each glass's atoms and volume at 0 K. Springs kept the hot anions from pairing. So fast a quench leaves more disorder than a real glass has, and the composition may really crystallise or unmix.", "cell": "Number 6 of 6. One cell's values scatter about the glass's.", "atoms_in_the_cell": {"Ca": 14, "O": 62, "Si": 24}, "structure": {"method": "A learned potential's quench, last relaxed in r²SCAN+rVV10 by our DFT code.", "cubic_cell_side_angstrom": 11.026, "positions_angstrom": {"Ca": [[6.9, 8.5, 6.26], [7.57, 6.79, 10.72], [1.96, 0.32, 2.9], [4.52, 5.67, 5.28], [9.39, 3.03, 8.17], [4.97, 9.45, 9.61], [10.3, 4.73, 10.73], [9.97, 0.17, 6.29], [7.72, 0.01, 9.44], [6.67, 6.66, 3.21], [9.92, 9.06, 3.72], [5.53, 1.42, 0.96], [10.13, 9.06, 0.46], [1.97, 4.05, 7.23]], "O": [[1.95, 8.57, 7.56], [1.0, 6.34, 6.91], [9.63, 2.84, 4.23], [0.44, 7.15, 2.65], [3.0, 7.98, 2.69], [2.38, 4.48, 2.62], [6.33, 10.21, 0.15], [9.35, 4.8, 6.0], [9.41, 1.57, 1.96], [2.88, 10.25, 9.44], [0.08, 2.85, 6.49], [8.0, 9.84, 4.69], [3.73, 1.68, 10.03], [5.86, 5.79, 9.33], [6.14, 10.28, 2.71], [3.69, 2.26, 7.56], [4.5, 3.29, 1.44], [0.56, 4.52, 4.52], [3.91, 5.71, 7.52], [0.8, 9.57, 2.11], [10.77, 4.75, 2.06], [7.63, 1.61, 0.02], [10.96, 4.63, 8.54], [3.54, 1.2, 5.03], [3.3, 5.56, 0.53], [6.49, 7.87, 1.34], [9.66, 6.67, 0.74], [8.86, 9.28, 7.33], [5.08, 7.87, 4.48], [8.49, 9.5, 1.83], [9.82, 0.15, 10.78], [10.03, 2.69, 10.58], [7.02, 6.33, 5.6], [10.79, 9.51, 9.28], [3.13, 0.2, 0.97], [8.4, 8.66, 9.82], [3.23, 9.84, 4.38], [5.62, 10.5, 5.34], [0.98, 0.08, 7.83], [7.03, 1.3, 4.05], [5.74, 3.14, 9.12], [7.19, 3.86, 4.87], [1.81, 7.82, 0.43], [5.49, 7.98, 7.95], [5.67, 2.27, 6.06], [1.47, 6.19, 9.6], [10.12, 7.13, 8.59], [9.0, 6.6, 3.31], [0.75, 2.43, 2.84], [5.62, 0.51, 8.66], [3.39, 3.77, 5.48], [1.11, 0.86, 10.24], [8.25, 1.82, 6.4], [3.82, 7.35, 9.73], [9.73, 0.86, 8.44], [2.66, 7.39, 5.24], [10.7, 0.36, 4.01], [7.25, 4.44, 7.44], [4.76, 5.5, 2.92], [3.52, 10.45, 6.96], [8.02, 4.6, 9.89], [0.28, 8.66, 5.49]], "Si": [[10.3, 1.72, 3.27], [1.39, 7.8, 6.21], [6.71, 4.43, 8.99], [6.92, 9.43, 1.46], [4.72, 6.67, 8.49], [4.03, 10.74, 5.48], [0.93, 4.07, 3.0], [4.78, 1.86, 8.77], [2.64, 6.68, 10.64], [10.42, 3.73, 5.36], [2.24, 10.11, 7.92], [6.78, 10.72, 4.14], [7.73, 4.95, 5.96], [7.15, 2.28, 5.36], [10.12, 6.29, 2.25], [3.58, 8.24, 4.16], [9.2, 1.59, 0.35], [3.86, 4.66, 1.88], [1.55, 8.16, 2.0], [4.09, 2.45, 5.96], [10.9, 0.19, 9.34], [2.67, 0.52, 10.51], [0.35, 6.15, 8.39], [9.51, 8.66, 8.64]]}}, "density": {"method": "The volume that VASP's r²SCAN+rVV10 gave after the learned potential's quench.", "known_error": "It was 4% from the measured density (root mean square) in 45 oxide glasses and dense films.", "g_per_cm3": 2.76}, "thermal_conductivity": {"method": "Calculated by the harmonic theory of Allen and Feldman, in r²SCAN+rVV10 without spin, by our plane-wave PAW DFT code. That relaxed the cell's atoms again at its volume, to 0.003 eV/Å, and found its force constants by perturbation theory, at 500 eV and Γ. They were interpolated to 4×4×4 wavevectors, with the long-ranged forces of the Born charges. A mode's diffusivity sums its couplings to the others by the heat flux, and we gave that sum's delta function a Gaussian's standard deviation of 1.3 meV, which is four spacings of the lower half of the modes. The modes have Bose–Einstein statistics, and the structure is frozen at every temperature. Anharmonicity, the long free paths of sound waves, any electrons' heat and a film's interfaces are left out.", "known_error": "It usually reads low, and it failed its check on films. For about 55 bulk oxide glasses at room temperature, it gave a median 0.8 of the measured value, and 0.65 to 1.1 for eight in ten. About a quarter of those were measured as diffusivities, which we multiplied by our own heat capacities. For 19 oxide and nitride films the median was 0.8 too, but that range was 0.5 to 1.6, and it predicted the changes between one laboratory's films no better than assuming none. In–Zn and In–Ga–Zn oxides read 0.45 to 0.75, and no oxide of Hf or Zr could be checked. Other temperatures are nearly unchecked, and the cold values can be much lower still, as Si₃N₄'s was at 100 K.", "at_300_k_w_per_m_k": 0.84, "along_x_y_and_z_at_300_k_w_per_m_k": [0.843, 0.825, 0.852], "by_temperature_w_per_m_k": {"100 K": 0.456, "150 K": 0.615, "200 K": 0.718, "250 K": 0.789, "300 K": 0.84, "400 K": 0.909, "500 K": 0.952, "600 K": 0.979}}, "dielectric_response": {"method": "Perturbation theory in r²SCAN+rVV10 by our DFT code, on a shifted 2×2×2 mesh, with the ions' part from the harmonic modes at Γ. One soft mode can dominate that part in a cell.", "known_error": "These weren't themselves checked against measurements. In 356 oxide cells both constants were a median 2% above those of a method in VASP, whose static constant erred by about 25% against measured oxides. That one was 1.6 to 1.8 times too high for five of nine films with much La or Zr, and only 0.4 to 0.6 of the four highest measured constants, those of Nb₂O₅, SrTa₂O₆, LaLuO₃ and a bismuth borate.", "electronic_dielectric_constant": 2.61, "static_dielectric_constant": 7.53, "mean_born_charges_e": {"Ca": 2.37, "O": -1.76, "Si": 3.16}}, "run_times": ["r²SCAN+rVV10 relaxation, perturbation theory with a field and Allen–Feldman sums in our DFT code (100 atoms): 425 s on 16 vCPUs (AMD EPYC)."]}